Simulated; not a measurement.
{"material": "amorphous Sb₁₂Ge₇Se₈₁", "nominal_atomic_percent": {"Ge": 7.0, "Sb": 12.0, "Se": 81.0}, "how_its_cells_were_made": "A learned potential (a NEP) cooled 6 melts of about 100 atoms (starting temperature 1200 K) at 0.7 K/ps, under 0.3 GPa, and another, PET-MAD, annealed them. VASP, in r²SCAN+rVV10 without spin, then relaxed each glass's atoms and volume at 0 K. The melts were cooled under a load, which was chosen to bring six trial glasses near their measured densities. So fast a quench leaves more disorder than a real glass has, and the composition may really crystallise or unmix.", "cell": "Number 2 of 6. One cell's values scatter about the glass's.", "atoms_in_the_cell": {"Ge": 7, "Sb": 12, "Se": 81}, "structure": {"method": "A learned potential's quench, last relaxed in r²SCAN+rVV10 by our DFT code.", "cubic_cell_side_angstrom": 14.386, "positions_angstrom": {"Ge": [[4.6, 5.21, 0.53], [1.69, 12.86, 7.01], [11.15, 11.14, 10.08], [3.93, 11.17, 9.03], [8.32, 14.25, 3.64], [3.89, 11.84, 12.59], [6.19, 7.69, 2.26]], "Sb": [[9.96, 0.17, 10.07], [5.8, 0.45, 5.69], [2.33, 5.51, 8.6], [8.54, 6.05, 0.05], [1.87, 2.56, 0.36], [2.11, 1.83, 5.75], [3.75, 5.17, 4.67], [13.56, 11.39, 4.04], [5.95, 8.89, 11.71], [14.15, 4.95, 5.01], [13.21, 5.29, 10.77], [12.79, 1.7, 7.0]], "Se": [[2.95, 10.55, 1.12], [6.18, 9.39, 3.9], [10.64, 2.76, 4.07], [12.94, 9.72, 10.69], [8.85, 10.84, 7.13], [3.65, 0.35, 4.3], [2.23, 12.47, 14.19], [6.3, 5.35, 13.27], [12.62, 2.22, 12.92], [6.58, 12.8, 4.22], [1.76, 3.99, 3.45], [1.81, 1.24, 12.23], [11.33, 2.44, 9.56], [10.15, 13.78, 5.2], [9.7, 3.55, 13.79], [2.11, 9.66, 8.78], [6.65, 1.65, 12.79], [5.51, 8.27, 5.84], [7.23, 2.4, 8.85], [5.12, 1.41, 9.27], [1.83, 0.56, 8.09], [0.44, 7.25, 13.37], [11.78, 13.05, 8.89], [13.9, 0.49, 12.09], [9.2, 7.39, 12.18], [6.89, 13.82, 11.87], [12.57, 6.87, 12.78], [12.13, 10.87, 6.16], [10.62, 5.06, 3.68], [5.14, 6.58, 10.72], [4.07, 3.38, 6.56], [8.59, 11.5, 1.58], [9.78, 10.63, 3.46], [11.36, 5.34, 1.45], [7.46, 8.71, 0.58], [14.26, 3.84, 7.39], [9.64, 9.62, 8.97], [2.06, 2.98, 10.59], [13.48, 14.01, 1.25], [12.51, 8.15, 3.62], [3.93, 7.23, 1.6], [6.05, 10.21, 9.41], [1.22, 9.81, 4.4], [11.42, 6.5, 9.32], [0.21, 7.16, 1.32], [8.53, 2.81, 11.91], [1.81, 6.56, 6.17], [14.23, 11.09, 12.09], [7.38, 1.97, 4.14], [7.62, 12.63, 7.95], [9.26, 13.79, 1.52], [10.89, 13.93, 12.42], [12.03, 12.13, 0.61], [13.52, 10.52, 14.28], [12.98, 2.27, 4.32], [0.54, 11.43, 8.54], [3.4, 12.95, 10.55], [13.72, 5.0, 1.65], [13.29, 9.02, 6.98], [12.22, 1.47, 0.9], [6.14, 12.27, 13.43], [11.99, 7.39, 5.85], [5.21, 3.51, 2.08], [10.45, 8.52, 2.56], [7.09, 5.6, 2.82], [7.29, 5.02, 5.92], [0.37, 13.48, 5.1], [4.14, 1.58, 0.92], [2.75, 4.66, 13.55], [9.84, 11.86, 11.95], [7.57, 7.28, 6.43], [3.53, 9.51, 12.39], [7.11, 4.65, 8.34], [10.56, 2.96, 7.33], [4.18, 7.34, 8.66], [2.84, 11.17, 3.35], [3.98, 12.11, 6.82], [0.59, 6.98, 9.88], [9.44, 5.86, 10.4], [4.45, 2.62, 11.2], [8.94, 0.14, 7.05]]}}, "density": {"method": "The volume that VASP's r²SCAN+rVV10 gave after the learned potential's quench.", "known_error": "It was about 4% under the measured density in 32 chalcogenide glasses and films.", "g_per_cm3": 4.67}, "thermal_conductivity": {"method": "Calculated by the harmonic theory of Allen and Feldman, in r²SCAN+rVV10 without spin, by our plane-wave PAW DFT code. That relaxed the cell's atoms again at its volume, to 0.003 eV/Å, and found its force constants by perturbation theory, at 300 eV and Γ. They were interpolated to 4×4×4 wavevectors, with the long-ranged forces of the Born charges. A mode's diffusivity sums its couplings to the others by the heat flux, and we gave that sum's delta function a Gaussian's standard deviation of 0.35 meV, which is four spacings of the lower half of the modes. The modes have Bose–Einstein statistics, and the structure is frozen at every temperature. Anharmonicity, the long free paths of sound waves, any electrons' heat and a film's interfaces are left out.", "known_error": "It usually reads low, and it failed its check on changes. For about 35 chalcogenide glasses and films at room temperature, it gave a median of about 0.75 of the measured value, and 0.6 to 1.15 for eight in ten. Most bulk selenides read about 0.7, as did Ge₂Sb₂Te₅, the best-measured film, while one laboratory's films and two Te-rich glasses mostly read high. It followed the changes among bulk Ge–Ga–Se glasses, but among like tellurides it did worse than assuming none. Other temperatures are unchecked, and many such glasses soften or crystallise below 600 K.", "cautions": ["Some of these results are doubtful; see the notes after them."], "at_300_k_w_per_m_k": 0.141, "along_x_y_and_z_at_300_k_w_per_m_k": [0.144, 0.138, 0.142], "by_temperature_w_per_m_k": {"100 K": 0.131, "150 K": 0.137, "200 K": 0.139, "250 K": 0.141, "300 K": 0.141, "400 K": 0.142, "500 K": 0.142, "600 K": 0.143}, "notes_on_the_results": {"cautions": ["In this cell, some interpolated modes away from Γ are imaginary, and are left out."]}}, "dielectric_response": {"method": "Perturbation theory in r²SCAN+rVV10 by our DFT code, on one shifted k-point, with the ions' part from the harmonic modes at Γ. One soft mode can dominate that part in a cell.", "known_error": "These weren't checked against measurements, and defect levels in a quenched cell's gap can inflate them. In 99 chalcogenide cells the electronic constant was a median 6% above that of a method in VASP, and the static one 9%. In this cell, the program warned that the k-points may be too few for this response.", "electronic_dielectric_constant": 8.8, "static_dielectric_constant": 16.5, "mean_born_charges_e": {"Ge": 2.4, "Sb": 3.02, "Se": -0.65}}, "run_times": ["r²SCAN+rVV10 relaxation, perturbation theory with a field and Allen–Feldman sums in our DFT code (100 atoms): 1,272 s on 16 vCPUs (AMD EPYC)."]}